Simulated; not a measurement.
{"formula": "Sc4SiSe2S", "space_group": "P2/m", "property": "relaxed structure and formation energy", "method": {"name": "r²SCAN", "program": "dft", "known_error": "On compounds other than oxides and halides in our tests, it missed measured formation enthalpies by 0.06 eV per atom and volumes by 1.6% on average. Its competing phases and elements may have used any of our builds. Put on one zero, their energies agreed within 0.13 meV per atom in nine of ten, but about one magnetic run in fifty ended in another state."}, "notes": ["A learned potential took the relaxation's first steps, and DFT finished it. No distortion of lower symmetry was looked for, except any that an order of spins or orbitals brings, so the crystal may be unstable against one.", "The hull is built from a list of measured and predicted phases of these elements, in the same method. Most of those were relaxed by a learned potential and then loosely by DFT, which in a few left the potential's cell as it was.", "In our tests the cohesive energies of 22 transition metals missed by 0.4 eV per atom on average, and a compound carries its elements' errors in proportion.", "The states at the Fermi level are averaged over about 0.1 eV.", "A label such as Sc1 counts that element's sites, in the structure's order.", "The formation energy is relative to hcp Sc (ferromagnetic in r²SCAN, unlike the real metal; the moments lower that metal by about 40 meV per Sc atom), diamond Si, trigonal Se and orthorhombic S₈.", "Our list of phases has no other structure of this formula, so none was compared."], "values": {"formation_energy_eV_per_atom": -1.684, "energy_above_hull_meV_per_atom": 13, "cohesive_energy_eV_per_atom": 5.28, "band_gap_eV": 0.0, "states_at_fermi_level_per_eV_per_atom": 0.38, "unenhanced_sommerfeld_coefficient_mJ_per_K2_per_mol_of_atoms": 0.9, "density_g_per_cm3": 4.17, "volume_Å3_per_atom": 19.82, "magnetic_order": "none", "dimensions_of_bonding": 3, "is_polar": false, "nearest_neighbours_Å": {"Sc–Si": 2.61, "Sc–S": 2.64, "Sc–Se": 2.76}, "neighbours": {"Sc1": "1 Si at 2.61 Å, 2 S at 2.64 Å, 3 Se (2 at 2.78 and 1 at 2.81 Å) and 3 Sc (2 at 3.64 and 1 at 3.66 Å)", "Sc2": "2 Si at 2.64 Å, 1 S at 2.66 Å and 3 Se (1 at 2.76 and 2 at 2.78 Å)", "Si": "6 Sc (2 at 2.61 and 4 at 2.64 Å) [octahedron]", "Se1": "6 Sc (2 at 2.76 and 4 at 2.78 Å)", "Se2": "6 Sc (4 at 2.78 and 2 at 2.81 Å)", "S": "6 Sc (4 at 2.64 and 2 at 2.66 Å)"}, "shortest_distances_of_other_pairs_Å": {"Si–Si": 3.8}, "lowest_mixture_of_other_formulas": [{"formula": "Sc2SeS", "space_group": "P6_3/mmc", "share_of_atoms": 0.5, "formation_energy_eV_per_atom": -2.017, "structure_is_by_analogy": true}, {"formula": "Sc3SiSe2", "space_group": "C2/c", "share_of_atoms": 0.375, "formation_energy_eV_per_atom": -1.545, "structure_is_from": "Alexandria"}, {"formula": "ScSi", "space_group": "Cmcm", "share_of_atoms": 0.125, "formation_energy_eV_per_atom": -0.87, "structure_is_from": "the Materials Project"}], "energy_above_that_mixture_meV_per_atom": 13}, "structure": {"cell": {"a": 6.604, "b": 3.803, "c": 6.686, "beta": 109.2}, "sites": [["Sc", "2m", 0.2534, 0, 0.7715], ["Sc", "2n", 0.2416, 0.5, 0.2325], ["Si", "1a", 0, 0, 0], ["Se", "1f", 0, 0.5, 0.5], ["Se", "1g", 0.5, 0, 0.5], ["S", "1e", 0.5, 0.5, 0]], "relaxed_in": "r²SCAN", "before_relaxation": {"source": "a calculated one from the Alexandria database", "space_group": "P2/m", "cell": {"a": 6.606, "b": 3.808, "c": 6.705, "beta": 109.26}, "sites": [["Sc", "2m", 0.2546, 0, 0.7722], ["Sc", "2n", 0.2422, 0.5, 0.2324], ["Si", "1a", 0, 0, 0], ["Se", "1f", 0, 0.5, 0.5], ["Se", "1g", 0.5, 0, 0.5], ["S", "1e", 0.5, 0.5, 0]]}}, "notes_on_the_results": {"notes": ["Through its 3 Se and 2 S, Sc1 shares edges with 8 Sc, and corners with 9 Sc (Sc–S/Se–Sc 86 to 180°). Through its 3 Se and 1 S, Sc2 shares edges with 5 Sc, and corners with 10 Sc (Sc–S/Se–Sc 86 to 180°). That count leaves out Si.", "No lower state came from starting with parallel or opposed spins."]}, "run_times": {"relaxation_and_ground_state": ["The learned potential PET-MAD, first guess at the structure, which DFT may not use (8 atoms): 15 s on 4 vCPUs (AMD EPYC).", "r²SCAN single point, 8 runs (8 atoms): from 11 s (240 k-points, light settings) to 33 s (224 k-points, spin-polarised, light settings) on 4 vCPUs, summing to 2.6 min.", "r²SCAN single point, 5 runs: from 11 s (8 atoms, 560 k-points) to 13 s (16 atoms, 120 k-points, spin-polarised, light settings) on 16 vCPUs (AMD EPYC), summing to 60 s.", "r²SCAN relaxation (8 atoms, 240 k-points, 5 steps): 10 s on 16 vCPUs (AMD EPYC).", "r²SCAN single point with band energies (8 atoms, 250 k-points, bands at 394 k-points): 8 s on 16 vCPUs (AMD EPYC).", "Together these used 32 vCPU-minutes."]}}